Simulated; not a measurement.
{"formula": "Ba2PuNbO6", "space_group": "C2/m", "property": "orbital make-up of the electronic states", "method": {"name": "r²SCAN+U (U = 1 eV on Pu), with Löwdin's projections of the states", "program": "dft", "known_error": "We haven't tested it with a U on an f shell, and without a U another choice of orbitals often changes a share by 10 to 60% of itself, and typically moves a centre by 0.1 eV, or by 0.3 for an early metal's d and 0.7 for a metal's p."}, "notes": ["The DFT code projects the states on free atoms' orbitals, made orthogonal by Löwdin's method, and our own script averages over energy, so counts and shares are approximate.", "A shell's centre is the mean energy of the middle 80% of its filled states, over all its element's atoms, and its marks are the means around their 10% and 90% points. Its count includes its share of the bonds, so a formally empty shell has one too.", "What a shell has below the lowest energy that is counted, as in the 2s bands of N, O and F, is left out, so its count can be short.", "Energies are from the valence-band top, and states are counted down to −12 eV, or −17 for Ba 5p. A shell may have gaps between its marks, so its centre is a mean and needn't be a level. Weight in a distant band can pull a mark far out, and the centre too.", "The U lowers the filled states of the shell that it acts on and raises the empty ones, so these figures depend on its size.", "In reality the 5f states of Pu are much changed by spin–orbit coupling and by correlation, which are left out, so their figures are only a rough guide.", "The shares of the highest filled and the lowest empty state are means over any states that are degenerate with them. Those within 0.3 eV can differ, since a flatter band nearby can outweigh that state.", "The rest of the states lies in shells that aren't named, such as most elements' outer s, or in no orbital, as between the atoms. Most metals' empty p shells aren't projected on, so their neighbours' counts and shares take in part of that weight.", "The empty d shell of Ba is projected on for the shares, and not for the counts.", "The d shells of Ba and Pu are wide enough to take in part of the neighbours' states, so their weight in the filled states can be too high.", "These states are calculated without spin–orbit coupling, which would split Ba 5p.", "The remaining notes are on the crystal's structure and ground state.", "With spin–orbit coupling a gap in r²SCAN+U is usually too narrow, so it needn't be nearer the real one than the gap without.", "r²SCAN+U can choose the wrong magnetic order, or give one to a crystal that really has none."], "caution": "The crystal's structure or ground state is in some doubt; see the notes after the results.", "values": {"filled_shells": {"Ba 5p": {"electrons_per_atom": 5.9, "centre_eV": -13.07, "lower_mark_eV": -13.3, "upper_mark_eV": -12.3}, "Pu 6d": {"electrons_per_atom": 1.2, "centre_eV": -4.52, "lower_mark_eV": -6.0, "upper_mark_eV": -3.3}, "Pu 5f": {"electrons_per_atom": 5.3, "centre_eV": -0.48, "lower_mark_eV": -3.1, "upper_mark_eV": 0.0}, "Nb 4d": {"electrons_per_atom": 2.5, "centre_eV": -5.46, "lower_mark_eV": -6.1, "upper_mark_eV": -4.3}, "O 2p": {"electrons_per_atom": 4.9, "centre_eV": -3.99, "lower_mark_eV": -5.7, "upper_mark_eV": -2.8}}, "shares_within_0.3_eV_of_the_valence_band_top_percent": {"Pu 5f": 90, "O 2p": 7, "Nb 4d": 2, "Ba 5d": 1, "the rest": 1}, "shares_within_0.3_eV_of_the_conduction_band_bottom_percent": {"Nb 4d": 61, "Pu 6d": 18, "O 2p": 8, "Ba 5d": 7, "Pu 5f": 3, "the rest": 2}, "shares_of_the_highest_filled_state_percent": {"Pu 5f": 92, "O 2p": 6, "Ba 5d": 1, "the rest": 1}, "shares_of_the_lowest_empty_state_percent": {"Nb 4d": 66, "Pu 6d": 21, "Ba 5d": 7, "O 2p": 3, "the rest": 2}}, "structure": {"cell": {"a": 10.442, "b": 6.042, "c": 6.119, "beta": 125.34}, "sites": [["Ba", "4i", 0.2479, 0, 0.7441], ["Pu", "2a", 0, 0, 0], ["Nb", "2d", 0, 0.5, 0.5], ["O", "4i", 0.2691, 0, 0.2094], ["O", "8j", 0.0327, 0.2663, 0.3044]], "relaxed_in": "r²SCAN+U (U = 1 eV on Pu)", "starting_structure": "a calculated one, made by putting other elements into a structure from the Materials Project or the Crystallography Open Database and relaxing it with the learned potential PET-OMat"}, "ground_state": {"method": "r²SCAN+U", "program": "dft", "energy_above_hull_meV_per_atom": 0, "magnetic_order": "antiferromagnetic"}, "notes_on_the_results": {"notes": ["The highest energy at which Ba 5p holds most of the states is −12.90 eV, and the next band begins 6.55 eV above that.", "The remaining notes are on the crystal's structure and ground state.", "The ground state's moments on plutonium are the spins alone, without the orbital moments that spin–orbit coupling brings. The real moments on plutonium, and their order, may be quite different, or they may vanish.", "An order of the f orbitals shifts atoms by up to 0.06 Å, which is averaged out in the structure that is given.", "The electrons with a U may settle in several states, and this is the lowest that a search found in this cell."]}, "run_times": {"this_property": ["r²SCAN+U single point with density of states, 2 runs (20 atoms, 75 k-points, 726-point k-mesh for the density of states, spin-polarised): 2.6 to 3.1 min each on 16 vCPUs (AMD EPYC).", "Of these, the runs added for the analysis of the shells (methods run: r²SCAN+U) used 42 vCPU-minutes.", "Of these, the runs added for the analysis of the band edges (methods run: r²SCAN+U) used 49 vCPU-minutes.", "A calculation may also rest on runs that weren't added for it."]}}